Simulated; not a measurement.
{"formula": "FeO", "space_group": "Fm-3m", "property": "magnetic order and moments", "units": {"net spin moment": "μB per formula unit", "spin moment of Fe": "μB"}, "notes": ["An atom's calculated moment is the spin within a sphere whose radius is about 0.4 of its shortest bond. That isn't what is measured: in an ionic crystal it leaves out part of the ion's spin, a tenth in one test. So no difference from a measured moment is worked out.", "A ground state's magnetic order is among collinear orders.", "A ground state's net spin moment is of the spins alone.", "A ground state's spin moment of Fe is of the spin within an atomic sphere.", "The starting structure is a measured one from the Crystallography Open Database, with 2 atoms in the primitive cell.", "Real wüstite lacks some of its Fe. This is ideal FeO, starting from the slightly rhombohedral cell that was measured at 10 K.", "The ground states with a U are in r²SCAN+U (U = 2.5 eV on Fe) and PBE+U (U = 3.5 eV on Fe).", "Each ground state has the lowest of a few collinear magnetic orders, which needn't be the real crystal's.", "A method without structure_from relaxed the crystal itself. Its time sums all of its runs on this crystal, with any search of magnetic orders. A method with structure_from starts from that ground state, whose runs its time leaves out, and so does one with relaxed_again_from, which then relaxes the crystal by its own method. Runs on elements and free atoms, which many crystals share, are mostly left out too. Machines differ, so like runs' times can differ severalfold. K-points are counted before symmetry."], "notes_on_several_methods": [{"methods": ["LDA", "AM05", "BLYP", "PBE", "PBEsol", "revPBE", "RPBE", "BEEF-vdW", "optB86b-vdW", "optB88-vdW", "PBE+D3", "rev-vdW-DF2", "revPBE+D3", "rVV10", "vdW-DF-cx", "vdW-DF2", "vdW-DF3-opt2", "LAK", "revTPSS", "r²SCAN", "r²SCAN+D3", "r²SCAN+rVV10"], "note": "The ground state's runs didn't search the filling of the open d or f shell, so a state of lower energy, perhaps with a gap, may have been missed."}], "caution": "Some of these results are doubtful; see the notes after them.", "calculated": {"the local density approximation": [{"method": "LDA", "program": "our DFT code", "qualified_as": {"net spin moment": "in its own antiferromagnetic order"}, "values": {"magnetic order": "antiferromagnetic", "net spin moment": 0.0, "spin moment of Fe": 3.08}, "vCPU_hours": 1.7, "longest_run": "Our DFT code, LDA relaxation (2 atoms, 17×17×17 k-mesh, spin-polarised, 9 steps): 2.0 min on 4 vCPUs (Intel Xeon)", "notes_on_the_results": {"notes": ["Its relaxed structure has space group R-3m."]}}], "GGAs": [{"method": "AM05", "program": "VASP 6.6.1", "qualified_as": {"net spin moment": "in its own antiferromagnetic order"}, "caution": "Some of these results are doubtful; see the notes after them.", "values": {"magnetic order": "antiferromagnetic", "net spin moment": 0.0, "spin moment of Fe": 3.24}, "notes_on_the_results": {"notes": ["The order that is lowest in the list ends 12.1 meV per Fe above this one. It seems to lack the change of structure that this one has. So that difference may be no coupling of the spins, and the pattern of the opposed spins is in doubt."]}}, {"method": "BLYP", "program": "our DFT code", "qualified_as": {"magnetic order": "undecided", "net spin moment": "in its own antiferromagnetic order"}, "caution": "Some of these results are doubtful; see the notes after them.", "values": {"magnetic order": "antiferromagnetic", "net spin moment": 0.0, "spin moment of Fe": 3.36}, "vCPU_hours": 3.0, "longest_run": "Our DFT code, BLYP relaxation (8 atoms, 3,456 k-points, spin-polarised, 13 steps): 2.6 min on 16 vCPUs (Intel Xeon)", "notes_on_the_results": {"notes": ["Its relaxed structure has space group P4/nmm."]}}, {"method": "PBE", "program": "VASP 6.6.1", "qualified_as": {"magnetic order": "undecided", "net spin moment": "in its own antiferromagnetic order"}, "caution": "Some of these results are doubtful; see the notes after them.", "values": {"magnetic order": "antiferromagnetic", "net spin moment": 0.0, "spin moment of Fe": 3.32}}, {"method": "PBE", "program": "our DFT code", "qualified_as": {"magnetic order": "undecided", "net spin moment": "in its own antiferromagnetic order"}, "caution": "Some of these results are doubtful; see the notes after them.", "values": {"magnetic order": "antiferromagnetic", "net spin moment": 0.0, "spin moment of Fe": 3.32}, "vCPU_hours": 1.8, "longest_run": "Our DFT code, PBE relaxation, unconverged (8 atoms, 432 k-points, spin-polarised, 30 steps): 92 s on 16 vCPUs (Intel Xeon)"}, {"method": "PBEsol", "program": "our DFT code", "qualified_as": {"net spin moment": "in its own antiferromagnetic order"}, "values": {"magnetic order": "antiferromagnetic", "net spin moment": 0.0, "spin moment of Fe": 3.22}, "vCPU_hours": 1.5, "longest_run": "Our DFT code, PBEsol relaxation (8 atoms, 486 k-points, spin-polarised, 24 steps): 83 s on 16 vCPUs (Intel Xeon)"}, {"method": "PBEsol", "program": "VASP 6.6.1", "qualified_as": {"net spin moment": "in its own antiferromagnetic order"}, "caution": "Some of these results are doubtful; see the notes after them.", "values": {"magnetic order": "antiferromagnetic", "net spin moment": 0.0, "spin moment of Fe": 3.22}, "notes_on_the_results": {"notes": ["The order that is lowest in the list ends 15.9 meV per Fe above this one. It seems to lack the change of structure that this one has. So that difference may be no coupling of the spins, and the pattern of the opposed spins is in doubt."]}}, {"method": "revPBE", "program": "our DFT code", "qualified_as": {"magnetic order": "undecided", "net spin moment": "in its own antiferromagnetic order"}, "caution": "Some of these results are doubtful; see the notes after them.", "values": {"magnetic order": "antiferromagnetic", "net spin moment": 0.0, "spin moment of Fe": 3.37}, "vCPU_hours": 4.1, "longest_run": "Our DFT code, revPBE relaxation (8 atoms, 432 k-points, spin-polarised, 22 steps): 3.0 min on 16 vCPUs (Intel Xeon)"}, {"method": "RPBE", "program": "our DFT code", "qualified_as": {"magnetic order": "undecided", "net spin moment": "in its own antiferromagnetic order"}, "caution": "Some of these results are doubtful; see the notes after them.", "values": {"magnetic order": "antiferromagnetic", "net spin moment": 0.0, "spin moment of Fe": 3.38}, "vCPU_hours": 3.9, "longest_run": "Our DFT code, RPBE relaxation (8 atoms, 3,456 k-points, spin-polarised, 14 steps): 2.8 min on 16 vCPUs (Intel Xeon)"}], "GGAs with dispersion forces": [{"method": "BEEF-vdW", "program": "VASP 6.6.1", "qualified_as": {"magnetic order": "undecided", "net spin moment": "in its own antiferromagnetic order"}, "caution": "Some of these results are doubtful; see the notes after them.", "values": {"magnetic order": "antiferromagnetic", "net spin moment": 0.0, "spin moment of Fe": 3.4}}, {"method": "optB86b-vdW", "program": "VASP 6.6.1", "qualified_as": {"net spin moment": "in its own antiferromagnetic order"}, "caution": "Some of these results are doubtful; see the notes after them.", "values": {"magnetic order": "antiferromagnetic", "net spin moment": 0.0, "spin moment of Fe": 3.28}, "notes_on_the_results": {"notes": ["The order that is lowest in the list ends 25 meV per Fe above this one. It seems to lack the change of structure that this one has. So that difference may be no coupling of the spins, and the pattern of the opposed spins is in doubt."]}}, {"method": "optB88-vdW", "program": "VASP 6.6.1", "qualified_as": {"net spin moment": "in its own antiferromagnetic order"}, "caution": "Some of these results are doubtful; see the notes after them.", "values": {"magnetic order": "antiferromagnetic", "net spin moment": 0.0, "spin moment of Fe": 3.29}, "notes_on_the_results": {"notes": ["The order that is lowest in the list ends 26 meV per Fe above this one. It seems to lack the change of structure that this one has. So that difference may be no coupling of the spins, and the pattern of the opposed spins is in doubt."]}}, {"method": "PBE+D3", "program": "our DFT code", "qualified_as": {"net spin moment": "in its own antiferromagnetic order"}, "values": {"magnetic order": "antiferromagnetic", "net spin moment": 0.0, "spin moment of Fe": 3.29}, "vCPU_hours": 1.2, "longest_run": "Our DFT code, PBE+D3 relaxation (8 atoms, 432 k-points, spin-polarised, 23 steps): 71 s on 16 vCPUs (Intel Xeon)"}, {"method": "rev-vdW-DF2", "program": "VASP 6.6.1", "qualified_as": {"net spin moment": "in its own antiferromagnetic order"}, "values": {"magnetic order": "antiferromagnetic", "net spin moment": 0.0, "spin moment of Fe": 3.32}, "notes_on_the_results": {"notes": ["Its relaxed structure has space group P4/nmm, to within 0.1 Å."]}}, {"method": "revPBE+D3", "program": "our DFT code", "qualified_as": {"magnetic order": "undecided", "net spin moment": "in its own antiferromagnetic order"}, "caution": "Some of these results are doubtful; see the notes after them.", "values": {"magnetic order": "antiferromagnetic", "net spin moment": 0.0, "spin moment of Fe": 3.32}, "vCPU_hours": 2.3, "longest_run": "Our DFT code, revPBE+D3 relaxation (8 atoms, 432 k-points, spin-polarised, 21 steps): 3.2 min on 16 vCPUs (Intel Xeon)"}, {"method": "rVV10", "program": "VASP 6.6.1", "qualified_as": {"net spin moment": "in its own antiferromagnetic order"}, "caution": "Some of these results are doubtful; see the notes after them.", "values": {"magnetic order": "antiferromagnetic", "net spin moment": 0.0, "spin moment of Fe": 3.26}, "notes_on_the_results": {"notes": ["The order that is lowest in the list ends 34 meV per Fe above this one. It seems to lack the change of structure that this one has. So that difference may be no coupling of the spins, and the pattern of the opposed spins is in doubt."]}}, {"method": "vdW-DF-cx", "program": "VASP 6.6.1", "qualified_as": {"net spin moment": "in its own antiferromagnetic order"}, "caution": "Some of these results are doubtful; see the notes after them.", "values": {"magnetic order": "antiferromagnetic", "net spin moment": 0.0, "spin moment of Fe": 3.27}, "notes_on_the_results": {"notes": ["The order that is lowest in the list ends 23 meV per Fe above this one. It seems to lack the change of structure that this one has. So that difference may be no coupling of the spins, and the pattern of the opposed spins is in doubt."]}}, {"method": "vdW-DF2", "program": "VASP 6.6.1", "qualified_as": {"magnetic order": "undecided", "net spin moment": "in its own antiferromagnetic order"}, "caution": "Some of these results are doubtful; see the notes after them.", "values": {"magnetic order": "antiferromagnetic", "net spin moment": 0.0, "spin moment of Fe": 3.37}, "notes_on_the_results": {"notes": ["Its relaxed structure has space group P4/nmm, to within 0.1 Å."]}}, {"method": "vdW-DF3-opt2", "program": "VASP 6.6.1", "qualified_as": {"net spin moment": "in its own antiferromagnetic order"}, "values": {"magnetic order": "antiferromagnetic", "net spin moment": 0.0, "spin moment of Fe": 3.31}, "notes_on_the_results": {"notes": ["Its relaxed structure has space group P4/nmm, to within 0.1 Å."]}}], "meta-GGAs": [{"method": "LAK", "program": "VASP 6.6.1", "qualified_as": {"net spin moment": "in its own antiferromagnetic order"}, "values": {"magnetic order": "antiferromagnetic", "net spin moment": 0.0, "spin moment of Fe": 3.55}}, {"method": "revTPSS", "program": "VASP 6.6.1", "qualified_as": {"magnetic order": "undecided", "net spin moment": "in its own antiferromagnetic order"}, "caution": "Some of these results are doubtful; see the notes after them.", "values": {"magnetic order": "antiferromagnetic", "net spin moment": 0.0, "spin moment of Fe": 3.35}}, {"method": "r²SCAN", "program": "VASP 6.6.1", "qualified_as": {"net spin moment": "in its own antiferromagnetic order"}, "notes": ["In our tests r²SCAN made most magnetic metals' net moments too large, a few by over half. A weak moment can be several times too large, and even a large one may not be real."], "values": {"magnetic order": "antiferromagnetic", "net spin moment": 0.0, "spin moment of Fe": 3.47}}, {"method": "r²SCAN+D3", "program": "our DFT code", "qualified_as": {"net spin moment": "in its own antiferromagnetic order"}, "notes": ["In our tests, without D3, r²SCAN made most magnetic metals' net moments too large, a few by over half. A weak moment can be several times too large, and even a large one may not be real."], "values": {"magnetic order": "antiferromagnetic", "net spin moment": 0.0, "spin moment of Fe": 3.46}, "vCPU_hours": 14, "longest_run": "Our DFT code, r²SCAN+D3 relaxation (8 atoms, 675 k-points, spin-polarised, 20 steps): 15 min on 16 vCPUs (Intel Xeon)"}, {"method": "r²SCAN+D4", "program": "our DFT code", "qualified_as": {"net spin moment": "in its own antiferromagnetic order"}, "values": {"magnetic order": "antiferromagnetic", "net spin moment": 0.0, "spin moment of Fe": 3.41}, "vCPU_hours": 23, "longest_run": "Our DFT code, r²SCAN+D4 relaxation, unconverged (8 atoms, 432 k-points, spin-polarised, 30 steps): 27 min on 16 vCPUs (Intel Xeon)", "notes_on_the_results": {"notes": ["Its relaxed structure has space group C2/m."]}}, {"method": "r²SCAN+rVV10", "program": "our DFT code", "qualified_as": {"net spin moment": "in its own antiferromagnetic order"}, "notes": ["In our tests, without rVV10, r²SCAN made most magnetic metals' net moments too large, a few by over half. A weak moment can be several times too large, and even a large one may not be real."], "values": {"magnetic order": "antiferromagnetic", "net spin moment": 0.0, "spin moment of Fe": 3.46}, "vCPU_hours": 10, "longest_run": "Our DFT code, r²SCAN+rVV10 relaxation (4 atoms, 1,323 k-points, spin-polarised, 22 steps): 8.9 min on 16 vCPUs (Intel Xeon)"}], "functionals with a Hubbard U": [{"method": "PBE+U", "program": "our DFT code", "qualified_as": {"magnetic order": "undecided", "net spin moment": "in its own antiferromagnetic order"}, "values": {"magnetic order": "antiferromagnetic", "net spin moment": 0.0, "spin moment of Fe": 3.44}, "vCPU_hours": 1.8, "longest_run": "Our DFT code, PBE+U relaxation (2 atoms, 900 k-points, spin-polarised, 19 steps): 2.9 min on 4 vCPUs (Intel Xeon)", "notes_on_the_results": {"notes": ["Its relaxed structure has space group R-3m."]}}, {"method": "r²SCAN+U", "program": "our DFT code", "qualified_as": {"net spin moment": "in its own antiferromagnetic order"}, "values": {"magnetic order": "antiferromagnetic", "net spin moment": 0.0, "spin moment of Fe": 3.37}, "vCPU_hours": 3.0, "longest_run": "Our DFT code, r²SCAN+U relaxation (2 atoms, 900 k-points, spin-polarised, 30 steps): 8.7 min on 4 vCPUs (Intel Xeon)", "notes_on_the_results": {"notes": ["Its relaxed structure has space group I4/mmm, to within 0.1 Å."]}}, {"method": "PBEsol with its own U and V", "program": "our DFT code", "structure_from": "r²SCAN+U", "calculation": "linear response for U and V", "magnetic_order_of_its_ground_state": "antiferromagnetic", "values": {"spin moment of Fe": 3.36}, "vCPU_hours": 0.7, "longest_run": "Our DFT code, PBEsol+U+V self-consistent Hubbard parameters by DFPT with ground states and bands (4 atoms, 48 k-points, 15-point q-mesh, spin-polarised): 11 min on 4 vCPUs (Intel Xeon)", "notes_on_the_results": {"notes": ["Its relaxed structure has space group I4/mmm, to within 0.1 Å."]}}, {"method": "r²SCAN with its own U and V", "program": "our DFT code", "structure_from": "r²SCAN+U", "calculation": "linear response for U and V in r²SCAN", "magnetic_order_of_its_ground_state": "antiferromagnetic", "values": {"spin moment of Fe": 3.42}, "vCPU_hours": 3.6, "longest_run": "Our DFT code, r²SCAN+U+V self-consistent Hubbard parameters by finite-difference linear response in the cell and a supercell, with ground states and bands (32 atoms, 2×2×2 k-mesh, spin-polarised): 14 min on 16 vCPUs (Intel Xeon)", "notes_on_the_results": {"notes": ["Its relaxed structure has space group I4/mmm, to within 0.1 Å."]}}]}, "without_a_value": [{"methods": ["HSE06 in our DFT code", "HSE06+D3 in our DFT code", "HSEsol in our DFT code", "PBE0 in our DFT code", "B3LYP in our DFT code", "r²SCANh in our DFT code", "r²SCAN0 in our DFT code"], "why": "It gave no result. It was stopped before it finished."}, {"methods": ["SCAN in VASP"], "why": "Our set-up doesn't run it."}, {"methods": ["MS2 in VASP"], "why": "It gave no result. The electrons settled in another state when the bands were calculated."}, {"methods": ["r²SCAN-L in VASP"], "why": "Our set-up doesn't run it."}, {"methods": ["OFR2 in VASP"], "why": "Our set-up doesn't run it."}], "notes_on_the_results": {"notes_on_several_methods": [{"methods": ["AM05", "PBE", "PBEsol", "revPBE", "RPBE", "BEEF-vdW", "optB86b-vdW", "optB88-vdW", "PBE+D3", "revPBE+D3", "rVV10", "vdW-DF-cx", "LAK", "revTPSS", "r²SCAN in VASP 6.6.1", "r²SCAN+D3", "r²SCAN+rVV10"], "note": "Its relaxed structure has space group P2_1/m."}, {"methods": ["BLYP", "PBE", "revPBE", "RPBE", "BEEF-vdW", "revPBE+D3", "vdW-DF2", "revTPSS"], "note": "This order drops a symmetry axis through the Fe ions, whose partly filled d level can then take a filling of its orbitals that parallel spins may have missed. So its difference from parallel spins may not be a coupling of the spins and isn't counted as one, and the order is in doubt."}]}}